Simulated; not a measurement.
{"formula": "CsRbCdCl4", "space_group": "I4mm", "property": "orbital make-up of the electronic states", "method": {"name": "r²SCAN+rVV10, with Löwdin's projections of the states", "program": "our DFT code", "known_error": "In our tests on 61 crystals, our DFT code and VASP agreed within 0.05 eV on a centre and 1 point on a share nine times in ten, but another choice of orbitals often changes a share by 10 to 60% of itself, and typically moves a centre by 0.1 eV, or by 0.3 for an early metal's d and 0.7 for a metal's p."}, "notes": ["Our DFT code projects the states on free atoms' orbitals, made orthogonal by Löwdin's method, and our own script averages over energy, so counts and shares are approximate.", "A shell's centre is the mean energy of the middle 80% of its filled states, over all its element's atoms, and its marks are the means around their 10% and 90% points. Its count includes its share of the bonds, so a formally empty shell has one too.", "In our tests against measurement (in arXiv:1505.05245 and arXiv:2007.11150), r²SCAN put the d states of Zn and Cd 1.6 to 3.2 eV too high.", "Energies are from the valence-band top, and states are counted down to −17 eV. A shell may have gaps between its marks, so its centre is a mean and needn't be a level. Weight in a distant band can pull a mark far out, and the centre too.", "The shares of the highest filled and the lowest empty state are means over any states that are degenerate with them. Those within 0.3 eV can differ, since a flatter band nearby can outweigh that state.", "The empty d shell of Cs isn't projected on, so the other atoms' shares take in part of that weight.", "These states are calculated without spin–orbit coupling, which would split Cs 5p and Rb 4p.", "The remaining notes are on the crystal's structure and ground state.", "The gap of a halide in r²SCAN+rVV10 is typically 25 to 35% too narrow, by our tests."], "caution": "Some of these results are doubtful; see the notes after them.", "values": {"filled_shells": {"Cs 5p": {"electrons_per_atom": 6.0, "centre_eV": -5.98, "lower_mark_eV": -6.1, "upper_mark_eV": -5.8}, "Rb 4p": {"electrons_per_atom": 6.0, "centre_eV": -8.76, "lower_mark_eV": -8.8, "upper_mark_eV": -8.7}, "Cd 4d": {"electrons_per_atom": 10.0, "centre_eV": -6.52, "lower_mark_eV": -6.8, "upper_mark_eV": -5.8}, "Cl 3p": {"electrons_per_atom": 5.7, "centre_eV": -1.06, "lower_mark_eV": -2.9, "upper_mark_eV": -0.3}}, "shares_within_0.3_eV_of_the_valence_band_top_percent": {"Cl 3p": 92, "Cd 4d": 6, "the rest": 2}, "shares_within_0.3_eV_of_the_conduction_band_bottom_percent": {"Cl 3p": 17, "the rest": 82}, "shares_of_the_highest_filled_state_percent": {"Cl 3p": 88, "Cd 4d": 12}, "shares_of_the_lowest_empty_state_percent": {"Cl 3p": 15, "the rest": 85}}, "structure": {"cell": {"a": 5.2, "c": 16.507}, "sites": [["Cs", "2a", 0, 0, 0], ["Rb", "2a", 0, 0, 0.2811], ["Cd", "2a", 0, 0, 0.6405], ["Cl", "2a", 0, 0, 0.4825], ["Cl", "2a", 0, 0, 0.798], ["Cl", "4b", 0, 0.5, 0.1452]], "relaxed_in": "r²SCAN+rVV10", "starting_structure": "a calculated one from the Alexandria database"}, "ground_state": {"method": "r²SCAN+rVV10", "program": "our DFT code", "energy_above_hull_meV_per_atom": 14, "magnetic_order": "none"}, "notes_on_the_results": {"notes": ["The highest energy at which Cs 5p holds most of the states is −5.88 eV, and the next band begins 1.60 eV above that. The highest energy at which Rb 4p holds most of the states is −8.73 eV, and the next band begins 1.65 eV above that.", "The rest of the states lies in shells that aren't named, such as most elements' outer s, or in no orbital, as between the atoms. At the conduction-band bottom it is so large that the named shells are a poor description. Most metals' empty p shells aren't projected on, so their neighbours' counts and shares take in part of that weight."]}, "run_times": {"this_property": ["Our DFT code, r²SCAN+rVV10 single point with density of states (7 atoms, 5×5×5 k-mesh, 11×11×11 k-mesh for the density of states): 15 s on 16 vCPUs (AMD EPYC)."]}}